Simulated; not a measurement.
{"formula": "CrVO3", "space_group": "P1", "property": "relaxed structure and formation energy", "method": {"name": "r²SCAN+U (U = 1 eV on Cr and 1 eV on V)", "program": "dft", "known_error": "On oxides and halides with a U in our tests, it missed measured formation enthalpies by 0.03 eV per atom and volumes by 1% on average. Its competing phases and elements may have used any of our builds. Put on one zero, their energies agreed within 0.13 meV per atom in nine of ten, but about one magnetic run in fifty ended in another state."}, "notes": ["A learned potential took the relaxation's first steps, and DFT finished it. No distortion of lower symmetry was looked for, except any that an order of spins or orbitals brings, so the crystal may be unstable against one.", "The hull is built from a list of measured and predicted phases of these elements, in the same method. Most of those were relaxed by a learned potential and then loosely by DFT, which in a few left the potential's cell as it was.", "The energies of the metals with a U, and of O₂, F₂ and Cl₂, each have a shift that is fitted to measured formation enthalpies.", "A label such as Cr1 counts that element's sites, in the structure's order.", "The formation energy is relative to Cr's fitted energy, V's fitted energy and O₂'s fitted energy.", "In our tests on oxides, the gap in r²SCAN with a U missed measured ones by 0.5 eV on average, and was about as often too wide as too narrow.", "r²SCAN+U can choose the wrong magnetic order, or give one to a crystal that really has none."], "caution": "Some of these results are doubtful; see the notes after them.", "values": {"formation_energy_eV_per_atom": -2.438, "energy_above_hull_meV_per_atom": 7, "band_gap_eV": 1.1, "gap_is_direct": false, "least_direct_gap_eV": 1.12, "density_g_per_cm3": 5.05, "volume_Å3_per_atom": 9.93, "magnetic_order": "ferrimagnetic", "kind_of_order_is_decided_in_this_method": false, "net_moment_μB_per_formula_unit": 1.0, "dimensions_of_bonding": 3, "is_polar": true, "nearest_neighbours_Å": {"V–O": 1.94, "Cr–O": 1.96}, "neighbours": {"Cr1, Cr2, Cr3 and Cr4": "6 O at 1.96 to 2.05 Å [CrO₆ octahedron, angles 80 to 100°]", "V1, V2, V3 and V4": "6 O at 1.94 to 2.09 Å [VO₆ octahedron, angles 79 to 102°]", "O1, O9 and O12": "2 V at 1.96 to 2.08 Å and 2 Cr at 1.97 to 2.04 Å", "O2, O5 and O10": "3 Cr at 1.97 to 2.05 Å and 1 V at 1.97 to 2.06 Å", "O3 and O7": "2 Cr at 1.96 to 1.98 Å and 2 V at 2.05 to 2.09 Å", "O4, O8 and O11": "3 V at 1.95 to 2.08 Å and 1 Cr at 1.98 to 2.04 Å", "O6": "2 V at 1.94 and 2.03 Å and 2 Cr at 2.01 and 2.02 Å"}, "shortest_distances_of_other_pairs_Å": {"Cr–Cr": 2.69, "Cr–V": 2.72, "V–V": 2.75}, "lowest_mixture_of_other_formulas": [{"formula": "Cr2O3", "space_group": "R-3c", "share_of_atoms": 0.5, "formation_energy_eV_per_atom": -2.375, "structure_is_from": "the Materials Project"}, {"formula": "V2O3", "space_group": "C2/c", "share_of_atoms": 0.5, "formation_energy_eV_per_atom": -2.517, "structure_is_from": "the Materials Project"}], "energy_above_that_mixture_meV_per_atom": 7}, "structure": {"cell": {"a": 5.008, "b": 5.411, "c": 8.637, "alpha": 74.75, "beta": 89.98, "gamma": 62.7}, "sites": [["Cr", "1a", 0, 0, 0], ["Cr", "1a", 0.0432, 0.9187, 0.3503], ["Cr", "1a", 0.5005, 0.0025, 0.5023], ["Cr", "1a", 0.7907, 0.4171, 0.6002], ["V", "1a", 0.2412, 0.5086, 0.75], ["V", "1a", 0.2994, 0.4049, 0.1015], ["V", "1a", 0.5414, 0.9097, 0.8513], ["V", "1a", 0.7507, 0.5101, 0.253], ["O", "1a", 0.0519, 0.2054, 0.148], ["O", "1a", 0.0526, 0.2071, 0.4557], ["O", "1a", 0.0799, 0.21, 0.7998], ["O", "1a", 0.4517, 0.7113, 0.0506], ["O", "1a", 0.4894, 0.7129, 0.3989], ["O", "1a", 0.4981, 0.7123, 0.7024], ["O", "1a", 0.5482, 0.2104, 0.649], ["O", "1a", 0.5524, 0.2069, 0.952], ["O", "1a", 0.5953, 0.2071, 0.3025], ["O", "1a", 0.9513, 0.7108, 0.5489], ["O", "1a", 1.0004, 0.7037, 0.8997], ["O", "1a", 0.9956, 0.7105, 0.2048]], "relaxed_in": "r²SCAN+U (U = 1 eV on Cr and 1 eV on V)", "before_relaxation": {"source": "a calculated one from the Materials Project", "space_group": "P1", "cell": {"a": 5.038, "b": 5.402, "c": 8.656, "alpha": 74.49, "beta": 89.98, "gamma": 62.35}, "sites": [["Cr", "1a", 0, 0, 0], ["Cr", "1a", 0.0483, 0.9099, 0.3515], ["Cr", "1a", 0.5012, 0.0035, 0.5018], ["Cr", "1a", 0.7959, 0.4083, 0.5994], ["V", "1a", 0.2427, 0.5062, 0.7534], ["V", "1a", 0.3017, 0.4005, 0.0999], ["V", "1a", 0.5418, 0.9075, 0.847], ["V", "1a", 0.7514, 0.5082, 0.2489], ["O", "1a", 0.054, 0.2023, 0.1469], ["O", "1a", 0.0538, 0.2042, 0.4529], ["O", "1a", 0.0853, 0.2067, 0.7999], ["O", "1a", 0.4521, 0.7087, 0.0484], ["O", "1a", 0.4955, 0.7091, 0.3979], ["O", "1a", 0.5003, 0.7041, 0.7019], ["O", "1a", 0.5484, 0.2107, 0.6477], ["O", "1a", 0.5563, 0.2014, 0.9527], ["O", "1a", 0.598, 0.2025, 0.3019], ["O", "1a", 0.9517, 0.7059, 0.5503], ["O", "1a", 0.9953, 0.7084, 0.8977], ["O", "1a", 0.9993, 0.7065, 0.204]]}}, "notes_on_the_results": {"notes": ["Through its 6 O, each Cr shares faces with 0 to 1 Cr and 0 to 1 V, edges with 0 to 3 Cr and 0 to 3 V, and corners with 1 to 6 Cr (Cr–O–Cr 121 to 135°) and 3 to 8 V. Through its 6 O, each V shares faces with 0 to 1 Cr and 0 to 1 V, edges with 0 to 3 Cr and 0 to 3 V, and corners with 3 to 8 Cr and 1 to 6 V (V–O–V 119 to 133°).", "Another structure of this formula, one from the Materials Project in space group C2, is level with the crystal, and has nearly the same volume.", "The magnetic order is undecided, since the lowest states are too close to rank with confidence.", "The gap depends on the order: in r²SCAN+U and on the same k-points, another state, with opposed spins and no net moment, has a gap that is 0.31 eV wider.", "Occupations of the d shells' natural orbitals, out of 1 for each spin, with U = 1 eV on Cr and 1 eV on V: Cr1, majority 0.98 × 2, 0.97, 0.33 × 2 and minority 0.23, 0.22, 0.10, 0.09 × 2; Cr2, majority 0.98 × 2, 0.97, 0.30 × 2 and minority 0.25 × 2, 0.10, 0.09 × 2; Cr3, majority 0.98 × 2, 0.97, 0.32, 0.31 and minority 0.24, 0.23, 0.10, 0.09, 0.08; Cr4, majority 0.98 × 2, 0.97, 0.32, 0.31 and minority 0.24, 0.23, 0.11, 0.09 × 2. Other sites are left out.", "The electrons with a U may settle in several states, and this is the lowest that a search found in this cell.", "The band gap is indirect, from a point near k = (0.04, 0.17, 0) to the zone-boundary point k = (0, 0, 0.5). Both edges of the gap belong to the majority spin. The least direct gap within one spin lies at the zone-boundary point k = (0, 0, 0.5). Here k is in the reciprocal axes of the conventional cell."]}, "run_times": {"relaxation_and_ground_state": ["The learned potential PET-OMat, first guess at the structure, which DFT may not use (20 atoms): 9 s on 4 vCPUs (Intel Xeon).", "r²SCAN+U single point, 61 runs (spin-polarised): from 16 s (20 atoms, 75 k-points, light settings) to 89 s (40 atoms, 112 k-points) on 16 vCPUs, summing to 28 min.", "r²SCAN+U single point, 3 runs (20 atoms, light settings): from 24 s to 28 s (both of those: 32 k-points, spin-polarised) on 4 vCPUs (Intel Xeon), summing to 79 s.", "r²SCAN+U search for the lowest filling of the orbitals, 2 runs (20 atoms, 18 k-points, spin-polarised, light settings): 42 s to 4.5 min each on 4 vCPUs (Intel Xeon).", "r²SCAN+U relaxation, 6 runs (spin-polarised): from 44 s (20 atoms, 60 k-points, 7 steps) to 90 s (20 atoms, 108 k-points, 10 steps) on 16 vCPUs (AMD EPYC), summing to 6.5 min.", "r²SCAN+U single point with band energies, 3 runs (20 atoms, 224 k-points, spin-polarised): from 44 s (bands at 38 k-points) to 71 s (bands at 195 k-points) on 16 vCPUs (AMD EPYC), summing to 2.7 min.", "Together these used 10 vCPU-hours."]}}